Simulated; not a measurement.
{"formula": "Zr6CoGa2", "space_group": "P-62m", "property": "phonon-limited electrical resistivity", "method": {"name": "An attempt at harmonic phonons and their coupling to each spin's electrons by linear response in PBEsol, without spin–orbit coupling", "program": "dft", "known_error": "It leaves out magnons and disorder of the spins, and in our tests it gave 0.24 to 0.79 times the measured resistivities of seven magnets that are ordered at 300 K, and Fe's current a polarisation of 21%, against 77% measured in a film (arXiv:2412.20531)."}, "notes": ["It's in PBEsol since we don't run r²SCAN's linear response on magnets.", "The remaining notes are on the crystal's structure and ground state.", "r²SCAN puts the magnetic metals Cr, Fe and Co too low in energy beside many of their compounds, so one that has been made can seem unstable, most of all where that element is among its competing phases."], "caution": "The crystal's structure or ground state is in some doubt; see the notes after the results.", "values": {"resistivity_300K_microohm_cm": null}, "structure": {"cell": {"a": 7.83, "c": 3.362}, "sites": [["Zr", "3f", 0.4049, 0, 0], ["Zr", "3g", 0.7523, 0, 0.5], ["Co", "1a", 0, 0, 0], ["Ga", "2d", "1/3", "2/3", 0.5]], "relaxed_in": "r²SCAN", "starting_structure": "a calculated one from the Materials Project"}, "ground_state": {"method": "r²SCAN", "program": "dft", "energy_above_hull_meV_per_atom": 11, "magnetic_order": "ferromagnetic", "kind_of_order_is_decided_in_this_method": false}, "notes_on_the_results": {"notes": ["No value is given. PBEsol loses its moments, so the response would be of another state than the ground state's. Either state may be the real one.", "The remaining notes are on the crystal's structure and ground state.", "The magnetic order is undecided, since the lowest states are too close to rank with confidence. DFT often gives a metal weak moments that the real one lacks, so this one's may not be real."]}, "run_times": {"this_property": ["PBEsol single point, 3 runs (9 atoms): from 8 s (63 k-points, spin-polarised) to 28 s (735 k-points, spin-polarised) on 4 vCPUs (AMD EPYC), summing to 51 s.", "PBEsol relaxation (9 atoms, 275 k-points, 6 steps): 19 s on 4 vCPUs (AMD EPYC).", "Together these used 4.7 vCPU-minutes."]}}